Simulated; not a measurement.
{"formula": "BaSrMgSi2O7", "space_group": "P2_1", "property": "point defect", "of": {"defect": "interstitial H"}, "method": {"name": "r²SCAN supercell at one k-point, searched from several starting structures in PBEsol, corrected for its size, and set against HSE06's band edges", "program": "VASP 6.6.1, with our DFT code for the band edges and the permittivity, and pydefect 0.10.1 for the correction", "known_error": "Hydrogen's levels were 0.07 eV from measured ones on average in eight semiconductors, though in wide gaps it came out deep where a shallow state is also seen; formation energies were 0.5 eV off for Schottky and Frenkel pairs, nearly all in halides, and a like calculation of neutral oxygen vacancies was 0.8 eV off."}, "notes": ["Charges from +1 to −1 were calculated, in a supercell of 48 atoms whose images lie 9.6 Å apart. There, at one mean-value k-point, away from Γ, VASP relaxed eleven defect structures with PBEsol, and then, with r²SCAN, the best at each charge that the defect held. A relaxation stops, often at its first step in the second functional, once it is predicted to gain under 4 meV more in the first or 8 meV in the second, and that gain is counted. One that runs out of steps may have up to 50 meV left. The size correction (after Kumagai and Oba) uses a static permittivity of 7.1 to 8.4 by axis.", "Only its likeliest places were calculated, so a lower one may have been missed. Only the nearest neighbours are listed, so longer bonds may be left out. HSE06 often makes so wide a gap too narrow, by a few tenths of an eV or, in the widest, by over 2 eV, so levels may lie further from one edge or both than is given, and one just inside the true gap may be missed. The edges' error also passes into the formation energies of charged states, and of those with a shallow or localised carrier.", "The remaining notes are on the crystal's structure and ground state.", "The gap in r²SCAN is typically 20 to 30% too narrow, by our tests."], "structure": {"cell": {"a": 5.275, "b": 8.122, "c": 8.126, "beta": 90.91}, "sites": [["Ba", "2a", 0.0131, 0, 0.0881], ["Sr", "2a", 0.0042, 0.6662, 0.4162], ["Mg", "2a", 0.4979, 0.8335, 0.747], ["Si", "2a", 0.4446, 0.4708, 0.6016], ["Si", "2a", 0.4562, 0.1952, 0.8767], ["O", "2a", 0.2397, 0.6911, 0.1273], ["O", "2a", 0.2513, 0.9727, 0.4045], ["O", "2a", 0.2953, 0.4111, 0.4347], ["O", "2a", 0.3109, 0.0274, 0.8189], ["O", "2a", 0.3122, 0.642, 0.6613], ["O", "2a", 0.3357, 0.2551, 0.0503], ["O", "2a", 0.3492, 0.3333, 0.7404]], "relaxed_in": "r²SCAN", "starting_structure": "a calculated one from the Materials Project"}, "values": {"host_band_gap_eV": 6.3, "stable_charges": [1, -1], "transition_levels": [{"charges": "+1/-1", "above_valence_band_eV": 4.2, "below_conduction_band_eV": 2.1}], "formation_energy_with_fermi_level_at_valence_band_top_eV": {"+1": -1.94, "0": 3.21, "-1": 6.46}, "formation_energy_with_fermi_level_in_mid_gap_eV": 1.21, "growth_for_these_energies": {"favours_the_defect": "most", "chemical_potentials_from_elements_at_0_K_eV": {"H": -0.71}, "in_equilibrium_with": ["H₂ gas at 1000 K and 1 bar"]}}, "ground_state": {"method": "r²SCAN", "program": "our DFT code", "energy_above_hull_meV_per_atom": 1, "magnetic_order": "none"}, "notes_on_the_results": {"notes": ["Aligned by the mean electrostatic potential, HSE06's valence-band top lies 0.81 eV below r²SCAN's, and its conduction-band bottom 0.27 eV above r²SCAN's, whose gap is 5.22 eV with the supercell's settings. Unless it is said below, a deep level stays put while those edges move, so its depth changes by that edge's shift.", "The level (+1/−1) takes more than one electron at once (negative U), and there the charge 0 lies 0.95 eV higher.", "At a charge of +1, it has 1 O at 1.03 Å. At a charge of −1, it has 1 Si at 1.64 Å.", "H₂ is taken as no richer than at 1000 K and 1 bar, and all else is at 0 K. Steam and hydrogen's other gaseous compounds are counted only as solids at 0 K, so in a crystal that hydrogen reduces easily the true formation energy is higher. With the Fermi level less than 1.94 eV above the valence-band top its energy is below zero, so it would form until it had pushed the Fermi level back."]}, "run_times": {"this_property": ["Our DFT code, r²SCAN single point (24 atoms, 24 k-points): 21 s on 4 vCPUs (Intel Xeon).", "Our DFT code, HSE06 single point (24 atoms, 16 k-points): 82 s on 16 vCPUs (Intel Xeon).", "Our DFT code, r²SCAN single point with band energies (24 atoms, 54 k-points, bands at 4 k-points): 32 s on 4 vCPUs (Intel Xeon).", "Our DFT code, r²SCAN DFPT Γ-point phonons, permittivity and Born charges with their ground state (24 atoms, 24 k-points, further k-points of its own for the field's response): 59 s on 16 vCPUs (AMD EPYC).", "pydefect, finite-size charge corrections, 11 runs: 1 to 4 s each on 4 vCPUs, summing to 24 s.", "Its runs, timed or not, include those on the perfect crystal, and any on an element, but not those behind its hull of competing phases."]}}